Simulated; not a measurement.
{"step": "Co(CH2CHCH2)(CO)* → Co(CH2CHCH2)* + CO*", "face": "Co(0001)", "about": "Part of a network of reactions for the thermal atomic layer deposition of Co on itself. The slab was cut from the crystal at rev-vdW-DF2's lattice (a = 2.478, c = 4.003 Å), and is 6.0 Å thick, with its lowest 50% of atoms held. It's a magnet in rev-vdW-DF2, with up to 1.7 μB on an atom, and the learned potentials that proposed its structures take no spin. In rev-vdW-DF2's tests of this slab with Cl, CO and an adatom, a finer k-mesh than the energies' moved an energy of adsorption by up to 0.02 eV (1.2%), a wider cell (where the site was the same) by 0.01 eV (0.7%), and more held layers by 0.02 eV (0.9%), where the percentages are of those energies' mean size. r²SCAN+rVV10 makes the clean slab a stronger magnet than rev-vdW-DF2 does (1.80 μB an atom against 1.67), and can stand apart on it: counted from CH₄ and H₂, it puts a C atom 0.67 eV higher, against at most 0.13 on the pure metals without spin.", "method": "Plane-wave PAW DFT in our DFT code. rev-vdW-DF2 made the structures and vibrations, from starts that learned potentials proposed, and r²SCAN+rVV10, optB88-vdW and RPBE are single points on those structures. optB88-vdW is close kin to rev-vdW-DF2, so their agreement shows little, and RPBE has no dispersion, so it binds large fragments too weakly. A star marks what is adsorbed. Each fragment is alone in its cell on a clean face, where a film that grows is crowded and rough. Energies are electronic, with no zero-point energy unless they say so. The slab is Co64, with its lowest 32 atoms held, in a cell of 0.85 nm² by 22.5 Å, with a dipole correction. Its k-mesh is 2×2 shifted for structures and 3×3 shifted for energies, which are extrapolated from a Gaussian smearing of 0.2 eV. Each energy had a search for lower electronic states. rev-vdW-DF2's also tested for a magnet, and the other methods have spin only where it found one. Wavenumbers are with the slab held still, so by the reduced mass the stretch of a bond to one of its atoms is too low, by up to about half where that atom is much the lighter. Reactants and products are each at their lowest found, and apart, from runs that aren't among those timed here. Atoms count as bonded within 1.22 times the sum of their covalent radii plus 0.1 Å, and hollows of different stacking aren't told apart.", "search": "The learned potential PET-MAD began 18 scans and 40 guesses with the bonds half made, and refined the lowest, which it also tried at 24 other places. Another learned potential climbed from 32 copies of the lowest tops. DFT tried 2 of the lowest paths, and a lower one may exist. Moves between sites and conformers are taken to be faster than the step. One calculator jumped between all these structures, which is the likely cause of any warning on its trajectory's energy.", "known_errors": ["Against 15 barriers of small molecules on Ru, Rh, Ir and NiAl, derived from measurements (three are those of functionals that match molecular beams, one of them RPBE), the mean absolute error was 0.41 eV (46% of the mean size) in rev-vdW-DF2, 0.50 (55%) in r²SCAN+rVV10, 0.35 (39%) in optB88-vdW and 0.16 (18%) in RPBE. On average rev-vdW-DF2 put the 7 from the gas 0.56 eV (77%) too low, the 5 splittings on the surface 0.29 eV (31%) too low and the 3 recombinations 0.28 eV (22%) too high. In rev-vdW-DF2, 29 differences between them of over 0.2 eV (0.87 on average) were 58% off, and 86% had the right sign. So rev-vdW-DF2 missed our pass mark (0.2 eV and 25%, with differences under 50% off and 85% right in sign). RPBE met it. Trends between faces are barely tested. No measured case had a halogen, a precursor or a large ligand, or was on Mo or a silicide.", "In all 26 whole reactions that were checked against tabulated enthalpies (of metal halides, carbonyls and RuO₄), all four methods put the way from the gaseous precursor to the film too far uphill, by a mean 1.6 to 1.9 eV a molecule (47% to 57% of the mean size). Their spread doesn't show this error, and how it's shared among the steps is unknown.", "A random 162 steps were searched again on PET-MAD alone, about three times as hard and from another seed. In rev-vdW-DF2 its top was over 0.1 eV lower (about 14% of a typical barrier) in 24, and that much higher in 11. Only 10 of the lower ones were converged saddles that lead to the products, and those were at most 0.5 eV lower.", "As a test of the program alone, VASP made r²SCAN+rVV10 single points on the same structures for 1099 steps of smaller fragments without spin. Its barriers differed from our DFT code's by a mean 0.004 eV (0.6% of their mean size), and by at most 0.03."], "outcome": "The top is a saddle that was converged on DFT's forces, with a negative curvature along its mode. DFT relaxations from its two sides gave the structures before and after it. Those could stop at 0.05 eV/Å, so either may be a shelf and no true minimum.", "top_above_the_reactants_eV": {"rev-vdW-DF2": 0.13, "r²SCAN+rVV10": 0.26, "optB88-vdW": 0.1, "RPBE": 0.12, "range": "0.16 eV, 105% of their mean size (0.16 eV without RPBE)"}, "reaction_energy_eV": {"rev-vdW-DF2": 0.12, "r²SCAN+rVV10": 0.24, "optB88-vdW": 0.09, "RPBE": 0.06, "range": "0.18 eV, 141% of their mean size (0.15 eV without RPBE)", "signs": "agree"}, "rates": {"about": "By transition-state theory, at kT/h over the highest in free energy of the top and the two sides, with no tunnelling, diffusion or count of equivalent paths. Where two fragments meet, a constant is per site, and is to be multiplied by both coverages. The adsorbate's atoms vibrate harmonically on a rigid slab, with imaginary modes and those under 50 cm⁻¹ raised to that, which understates the entropy of what is loosely bound.", "°C": [200, 300, 400], "forward": {"rev-vdW-DF2_zero_point_change_to_the_top_eV": -0.01, "rev-vdW-DF2_prefactor_over_the_top_at_300_°C_per_s": "2.6e+12", "log10_rate_constant_per_s": {"rev-vdW-DF2": [11.1, 11.4, 11.5], "r²SCAN+rVV10": [9.7, 10.2, 10.6], "optB88-vdW": [11.5, 11.6, 11.8], "RPBE": [11.2, 11.5, 11.6], "range": [1.8, 1.4, 1.2], "range_without_RPBE": [1.8, 1.4, 1.2]}}, "backward": {"rev-vdW-DF2_zero_point_change_to_the_top_eV": 0.0, "rev-vdW-DF2_prefactor_over_the_top_at_300_°C_per_s": "2.2e+12", "log10_rate_constant_per_s": {"rev-vdW-DF2": [12.2, 12.2, 12.3], "r²SCAN+rVV10": [12.1, 12.2, 12.2], "optB88-vdW": [12.2, 12.3, 12.3], "RPBE": [11.7, 11.8, 11.9], "range": [0.5, 0.5, 0.4], "range_without_RPBE": [0.1, 0.1, 0.1]}}}, "in_rev-vdW-DF2": {"apart": {"Co(CH2CHCH2)(CO)*": "Co to 4 Co; C to 1 Co; C to 3 Co (×2)", "Co(CH2CHCH2)*": "Co to 3 Co; C to 1 Co; C to 3 Co", "CO*": "C to 3 Co"}, "along_the_path": {"before": {"eV_against_the_top_on_the_structures_mesh": -0.1, "parting_Co1–C10_Å": 2.02, "bonded": "Co to 4 Co; C to 1 Co; C to 3 Co (×2)"}, "top": {"eV_against_the_top_on_the_structures_mesh": 0.0, "parting_Co1–C10_Å": 2.34, "bonded": "Co to 4 Co; C to 1 Co; C to 3 Co; C to 2 Co"}, "after": {"eV_against_the_top_on_the_structures_mesh": -0.04, "parting_Co1–C10_Å": 2.89, "bonded": "Co to 4 Co; C to 1 Co; C to 3 Co (×2)"}}, "at_the_top": {"bonds_to_the_slab_Å": {"Co1–Co(s)": [2.22, 2.23, 2.45, 2.79], "C5–Co(s)": [2.22], "C7–Co(s)": [2.14, 2.17, 2.23], "C10–Co(s)": [1.85, 1.97]}, "own_bonds_Å": {"Co1–C2": 1.97, "C2–C5": 1.43, "C5–C7": 1.45, "Co1–C10": 2.34, "C10–O11": 1.2}, "bader_charge_e": -0.65, "bader_charges_e": {"Co1": 0.35, "C2": -0.2, "C5": -0.09, "C7": -0.32, "C10": 0.51, "O11": -1.09}, "work_function_eV": {"clean": 5.21, "with_it": 4.62}, "d_band_centre_of_the_bonded_atoms_when_clean_eV": -1.39, "moment_of_the_cell_μB": {"clean": 106.89, "with_it": 106.41}, "largest_move_of_a_slab_atom_Å": 0.26, "wavenumbers_cm-1": "63i 82 98 140 149 152 172 200 213 261 267 349 364 448 494 600 685 807 862 925 1001 1040 1158 1186 1269 1360 1418 1664 2645 2704 2959 3029 3047", "structure_Å": "Co1 0.00 0.00 1.70; C2 0.55 -1.25 3.13; H3 1.60 -0.98 3.32; H4 -0.14 -1.00 3.96; C5 0.31 -2.48 2.45; H6 -0.62 -3.01 2.67; C7 1.33 -3.22 1.74; H8 2.36 -2.84 1.98; H9 1.29 -4.33 1.97; C10 -1.13 2.03 1.51; O11 -1.31 2.20 2.68; Co(s) 0.06 -2.37 0.24; Co(s) -1.31 -0.33 -0.06; Co(s) 1.35 -0.27 -0.04; Co(s) 0.05 1.85 0.09; Co(s) 1.25 -4.57 0.04; Co(s) 2.55 -2.46 0.03; Co(s) -2.45 1.84 0.06"}}, "run_times": ["a search for a fragment's poses with the learned potential PET-MAD (75 atoms): 1,040 s on 16 vCPUs (Intel Xeon).", "a search for a step's saddles with the learned potential PET-MAD (75 atoms): 1,539 s on 16 vCPUs (Intel Xeon).", "rev-vdW-DF2 search for a saddle and its ends in our DFT code, with the learned potential PET-MAD choosing the steps, 2 runs (75 atoms): 268 to 950 s each on 16 vCPUs (AMD EPYC, Intel Xeon).", "rev-vdW-DF2 relaxation of a slab in our DFT code (64 atoms): 82 s on 16 vCPUs (Intel Xeon).", "rev-vdW-DF2 single point on a slab in our DFT code, with a search for lower electronic states, 3 runs (64 to 75 atoms): 138 to 338 s each on 16 vCPUs (Intel Xeon).", "r²SCAN+rVV10 single point on a slab in our DFT code, with a search for lower electronic states, 2 runs (64 to 75 atoms): 241 to 378 s each on 16 vCPUs (AMD EPYC).", "optB88-vdW single point on a slab in our DFT code, with a search for lower electronic states, 2 runs (64 to 75 atoms): 277 to 370 s each on 16 vCPUs (Intel Xeon).", "RPBE single point on a slab in our DFT code, with a search for lower electronic states, 2 runs (64 to 75 atoms): 124 to 192 s each on 16 vCPUs (AMD EPYC, Intel Xeon).", "searches for saddles and their ends with a learned potential, and not DFT (75 atoms): 25 s on one shared H100.", "rev-vdW-DF2 force constants of an adsorbate by finite differences in our DFT code, 2 runs (75 atoms): 746 to 1,050 s each on 16 vCPUs (Intel Xeon)."]}